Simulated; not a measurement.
{"formula": "Rb2NaAl6F21", "space_group": "C2", "property": "piezoelectric response", "method": {"name": "r²SCAN, from the Berry phases and stresses of strained cells, the Born charges and the vibrations at Γ, at 0 K", "program": "dft", "known_error": "In our tests of r²SCAN on three crystals like wurtzite, d₃₃ was 2 to 20% from the measured one, and a soft crystal's coefficients, or those whose electrons' and atoms' parts largely cancel, can be much further off."}, "notes": ["The remaining notes are on the crystal's structure and ground state.", "The gap of a halide in r²SCAN is typically 25 to 35% too narrow, by our tests."], "caution": "Some of these results are doubtful; see the notes after them.", "values": {"largest_longitudinal_e_C_per_m2": null, "largest_longitudinal_d_pC_per_N": null, "largest_shear_d_pC_per_N": null, "size_of_hydrostatic_d_pC_per_N": null, "largest_longitudinal_g_mV_m_per_N": null, "largest_thickness_coupling_k2_percent": null, "largest_shear_thickness_coupling_k2_percent": null, "largest_clamped_film_e31f_C_per_m2": null, "largest_harvesting_figure_GPa": null, "e_C_per_m2": null, "d_pC_per_N": null}, "structure": {"cell": {"a": 12.044, "b": 6.975, "c": 10.149, "beta": 113.2}, "sites": [["Rb", "4c", 0.1368, 0, 0.9067], ["Na", "2a", 0, 0.4787, 0], ["Al", "4c", 0.0635, 0.4651, 0.6909], ["Al", "4c", 0.1867, 0.2154, 0.31], ["Al", "4c", 0.1867, 0.716, 0.307], ["F", "2b", 0, 0.5127, 0.5], ["F", "4c", 0.0347, 0.6489, 0.2861], ["F", "4c", 0.0526, 0.2839, 0.3397], ["F", "4c", 0.1075, 0.2239, 0.1252], ["F", "4c", 0.1231, 0.4222, 0.8757], ["F", "4c", 0.1402, 0.717, 0.12], ["F", "4c", 0.1454, 0.9647, 0.3118], ["F", "4c", 0.1603, 0.2833, 0.6641], ["F", "4c", 0.1754, 0.6495, 0.712], ["F", "4c", 0.2308, 0.4656, 0.3133], ["F", "4c", 0.2305, 0.7045, 0.4989]], "relaxed_in": "r²SCAN", "starting_structure": "a measured one from the Crystallography Open Database"}, "ground_state": {"method": "r²SCAN", "program": "dft", "energy_above_hull_meV_per_atom": 1, "magnetic_order": "none"}, "notes_on_the_results": {"notes": ["No reliable coefficients were found. The lowest vibration at Γ has a frequency of 26i cm⁻¹, which is within its error of zero, so the calculation can't tell whether the crystal would distort. That vibration's kinetic energy is 84% F and 15% Rb."]}, "run_times": {"this_property": ["r²SCAN DFPT Γ-point phonons, permittivity and Born charges with their ground state (30 atoms, 24 k-points, further k-points of its own for the field's response): 72 s on 16 vCPUs (AMD EPYC)."]}}